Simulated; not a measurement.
{"formula": "InF", "space_group": "P4/nmm", "property": "Seebeck coefficient against doping and temperature", "of": {"carriers": "holes"}, "method": {"name": "Boltzmann equation at a constant relaxation time, on HSE06's bands with spin–orbit coupling, as our own script fitted them to its levels and r²SCAN's", "program": "The DFT code and BoltzTraP2 26.3.1", "known_error": "In our tests on five undoped semimetals at 300 K, it had the wrong sign in two, and missed the measured coefficients by 8 to 79 μV/K, while it gave another, Fe₂VAl, a false gap of about 1 eV. In later tests with the DFT code on ScAs and WSi₂, whose bands overlap by over 1 eV, it had the right signs, and missed their small coefficients by up to 7 μV/K. Our only test on a doped crystal whose bands overlap by over 0.1 eV in r²SCAN was Cu₃SbSe₄, which is really a semiconductor, and there it missed measured coefficients by up to 370 μV/K."}, "notes": ["Each mass is that of one parabolic band with as many holes and the same conductivity or Seebeck coefficient. Those are of the holes alone, and count the undoped crystal's own among them.", "The values without an axis are for grains of all orientations side by side.", "While one sign of carrier conducts, the coefficient depends on how the relaxation time changes with energy, and not on its length. The second set of values has scattering in proportion to the density of states, which in doped crystals missed measurements by more, nearly always falling short, and sometimes had the wrong sign. Among undoped semimetals it had the measured sign in CoSi, NbP, NbAs, TaAs and ScAs, but on r²SCAN's bands not in Fe₂VAl.", "Doping only moves the Fermi level in the static crystal's bands, which is crude at 10²¹ per cm³. Phonon drag and polarons are left out, and whether the crystal can be so doped or so heated isn't calculated."], "caution": "Some of these results are doubtful; see the notes after them.", "structure": {"origin_choice": 2, "cell": {"a": 3.889, "c": 4.873}, "sites": [["In", "2c", 0.25, 0.25, 0.2938], ["F", "2a", 0.75, 0.25, 0]], "relaxed_in": "r²SCAN+rVV10", "starting_structure": "a calculated one from the Alexandria database"}, "values": {"net_doping_per_cm3": [1e+18, 1e+19, 1e+20, 1e+21], "seebeck_coefficient_microvolt_per_K": {"300 K": [-8, -8, -8, 0], "600 K": [-16, -16, -15, -1], "900 K": [-23, -22, -21, 0]}, "seebeck_coefficient_with_scattering_by_density_of_states_microvolt_per_K": {"300 K": [-6, -6, -6, 0], "600 K": [-12, -12, -12, 2], "900 K": [-18, -17, -17, 4]}, "seebeck_coefficient_by_axis_microvolt_per_K": {"a": {"300 K": [-12, -12, -12, -5], "600 K": [-23, -23, -23, -9], "900 K": [-33, -33, -33, -10]}, "c": {"300 K": [5, 5, 5, 8], "600 K": [10, 10, 10, 13], "900 K": [14, 14, 15, 20]}}, "conductivity_over_relaxation_time_1e18_per_ohm_m_s": {"300 K": [98, 97, 95, 79], "600 K": [99, 98, 96, 80], "900 K": [100, 100, 97, 83]}, "conductivity_over_relaxation_time_by_axis_1e18_per_ohm_m_s": {"a": {"300 K": [110, 110, 110, 76], "600 K": [110, 110, 110, 78], "900 K": [120, 120, 110, 82]}, "c": {"300 K": [66, 67, 68, 84], "600 K": [67, 67, 68, 84], "900 K": [67, 68, 69, 85]}}, "undoped_seebeck_coefficient_microvolt_per_K": {"300 K": -8, "600 K": -16, "900 K": -23}, "undoped_seebeck_coefficient_with_scattering_by_density_of_states_microvolt_per_K": {"300 K": -6, "600 K": -12, "900 K": -18}, "undoped_seebeck_coefficient_by_axis_microvolt_per_K": {"a": {"300 K": -12, "600 K": -23, "900 K": -33}, "c": {"300 K": 5, "600 K": 10, "900 K": 14}}, "undoped_conductivity_over_relaxation_time_1e18_per_ohm_m_s": {"300 K": 98, "600 K": 99, "900 K": 100}, "undoped_conductivity_over_relaxation_time_by_axis_1e18_per_ohm_m_s": {"a": {"300 K": 110, "600 K": 110, "900 K": 120}, "c": {"300 K": 66, "600 K": 67, "900 K": 67}}, "undoped_carriers_of_each_sign_per_cm3": {"300 K": 5.1e+20, "600 K": 5.2e+20, "900 K": 5.4e+20}, "fermi_level_below_the_valence_band_top_eV": {"300 K": [0.52, 0.52, 0.55, 0.81], "600 K": [0.52, 0.52, 0.55, 0.82], "900 K": [0.52, 0.52, 0.55, 0.82]}, "conductivity_mass_in_electron_masses": {"300 K": [0.45, 0.45, 0.45, 0.49], "600 K": [0.45, 0.45, 0.45, 0.49], "900 K": [0.45, 0.45, 0.46, 0.49]}, "seebeck_mass_in_electron_masses": {"300 K": [0.44, 0.45, 0.45, 0.51], "600 K": [0.45, 0.45, 0.45, 0.48], "900 K": [0.45, 0.45, 0.45, 0.48]}, "highest_power_factor_over_relaxation_time_1e10_W_per_m_K2_s": {"900 K": 0.00077}, "doping_at_that_power_factor_per_cm3": {"900 K": 1e+21}, "seebeck_coefficient_at_that_power_factor_microvolt_per_K": {"900 K": 0}, "overlap_of_these_bands_eV": 0.98}, "ground_state": {"method": "r²SCAN+rVV10", "program": "dft", "energy_above_hull_meV_per_atom": 23, "magnetic_order": "none"}, "notes_on_the_results": {"notes": ["The bands are r²SCAN's, corrected by a fit to HSE06's own levels at 68 k-points. Near the edges the fit misses a point that is left out of it by about 1 meV, on average.", "The bands have an overlap of 0.98 eV, against an overlap of 1.02 eV in r²SCAN with spin–orbit coupling. A narrow gap or an overlap can change much with the method, and these results with it.", "Within 0.3 eV of their top, the valence bands have maxima at Γ (one valley).", "BoltzTraP2 interpolated the bands from 715 k-points that symmetry leaves distinct, and misses further points in and around the overlap by about 2 meV.", "If the real crystal has a gap, even HSE06 may leave it too narrow or closed, since the structure was relaxed without one, which can move the bonds that set it.", "The undoped crystal's own electrons and holes change the coefficient by 10 μV/K or more up to 10²¹ per cm³ at 300 K, up to 10²¹ at 600 K and up to 10²¹ at 900 K, and the second set's often at heavier doping and lower temperature too. Those values, of which some even have their sign reversed, hang on the overlap, and on giving electrons and holes the same relaxation time.", "The undoped values hang on the overlap, and the coefficient above all on the assumption that electrons and holes have the same relaxation time.", "The highest power factor is sought among the dopings of 10¹⁷ to 10²¹ per cm³ that give the coefficient the carriers' own sign, and leave the Fermi level within 0.5 eV of the overlap. At 900 K it is still rising at one of those limits. At 300 and 600 K there is no such doping. At 900 K its coefficient is under 100 μV/K in size, so the carriers' own conduction of heat would leave a poor thermoelectric."]}, "run_times": {"this_property": ["r²SCAN single point, 2 runs (4 atoms): 5 s (108 k-points) and 13 s (2,880 k-points) on 4 vCPUs (AMD EPYC).", "r²SCAN single point with band energies (4 atoms, 588 k-points, bands at 258 k-points): 12 s on 4 vCPUs (AMD EPYC).", "r²SCAN+SOC single point with band energies, 4 runs (4 atoms, 720 k-points): from 7 s (bands at 60 k-points) to 9 s (bands at 256 k-points) on 16 vCPUs, summing to 33 s.", "r²SCAN+SOC single point with band energies, 3 runs (4 atoms, 720 k-points): from 12 s (bands at 20 k-points) to 14 s (bands at 28 k-points) on 4 vCPUs (AMD EPYC), summing to 39 s.", "Gaussian-process model of a hybrid's correction to the bands, 3 runs: 1 to 2 s each on 4 vCPUs (AMD EPYC), summing to 5 s.", "HSE06+SOC single point with band energies, 2 runs (4 atoms, 108 k-points, light settings): 29 s (bands at 28 k-points) and 29 s (bands at 20 k-points) on 16 vCPUs (AMD EPYC).", "BoltzTraP2, band interpolation and Boltzmann transport (4 atoms, 3 bands, 715 irreducible k-points): 34 s on 4 vCPUs (AMD EPYC).", "BoltzTraP2, band interpolation and search for valleys (4 atoms, 3 bands, 715 irreducible k-points): 33 s on 4 vCPUs (AMD EPYC).", "Together these used 34 vCPU-minutes."]}}